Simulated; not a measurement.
{"material": "amorphous Ca₀.₆Sr₀.₄O₁ on GaN", "family": "amorphous insulators on GaN and silicon carbide", "design": {"channel": "GaN", "host": "Ca", "guest": "Sr", "share": 0.4, "nitrogen": 0}, "what": "band alignment of amorphous Ca₀.₆Sr₀.₄O₁ on GaN(0001)", "method": "The line-up is the mean of 5 stacks in r²SCAN, and the insulator's edges are the median of 5 vibrating cells in dielectric-dependent PBE0. All were quenched with the learned potential PET-MAD. The channel's edges are HSE06's, with spin–orbit coupling. The code is our DFT code, but for the channel's lattice and spin–orbit shift and the permittivity, which are VASP's. The interfaces are abrupt, with no interlayer. A stack has a gap if r²SCAN gives it over 0.3 eV at its one k-point. The others are averaged in, and the barriers are unsound if they are the majority. VASP is version 6.6.1, in our patched build r9 for the channel, and our patched build r10 for the permittivity. Stacks and cells of the glass are tested by their structures, with limits of our own, and those that fail are left out of the means. A stack fails if no chain of bonds leads through its insulator, if it holds a molecule of N₂, or if it partly crystallised. A cell of the glass fails for either of the last two reasons, and also counts as partly crystallised if neighbouring cations' bond-order vectors q₆ overlap by over 0.5 on average. One with a bond between two anions is also run in r²SCAN on 2×2×2 k-points, and fails unless it has a gap of at least 0.5 eV there. Any that fail several tests are counted under only one. The method's own check against measurements was made without these tests. PET-MAD gives forces in two ways, as the gradient of its energy and by a quicker direct prediction, which needn't agree with it. The glass alone was quenched with the gradient. The stacks, and the glasses in the method's own check against measurements, were quenched with the direct forces. On average, the middles of the stacks' films are 78% as dense as the glass. The optical permittivity is from r²SCAN in VASP.", "check_against_measurements": {"summary": "Barriers for holes were compared with 18 photoemission values from three groups, mostly of simple oxides on GaN. A change of insulator within one group's values was 0.63 eV off, against 1.03 eV for predicting no change, but among the metal oxides alone it was hardly better than predicting no change. Barriers for electrons failed the same check (1.6 eV off, no better than no change), and oxynitrides, the interface's own dipole and the other properties are unchecked.", "properties": {"barrier for holes": {"bar": "missed, with an error in a change of 0.63 eV, where 0.5 was allowed and predicting no change gives 1.03", "least_change_taken_as_resolved": "0.65 eV"}}, "failed": {"barrier for electrons": "an error in a change of 1.63 eV, against a bar of 0.50 and 1.60 for predicting no change"}}, "known_limit": "Against 12 measured cases on GaN and SiC, ten of this method's conduction edges were within about 0.8 eV, as often high as low. MgO's was about 3 eV too low, and that of an oxide of Al and Ti 1.5 eV too high. So a change in the barrier for electrons between insulators was no better than predicting none.", "caveats": ["By our own rule, a cell is partly crystallised if its cations' strongest Bragg peak is over half a perfect crystal's. Glassy ones have 0.15 to 0.4 of it, and some lie between.", "The hybrid's gaps of these glasses can miss those of real films by about 2 eV either way. Silica's is 9.9 eV against a measured 8.9 (Afanas'ev and Stesmans, 2000), and MgO's barriers on GaN are 2.3 eV for holes and 0.1 for electrons, against a measured 1.2 and 2.8 (Supardan and colleagues, 2019)."], "percent_of_stacks_with_a_gap": null, "channel_gap_ev": 3.154, "values": {"electron_barrier_ev": null, "hole_barrier_ev": null, "insulator_gap_ev": 4.579, "density_g_cm3": 3.573, "optical_permittivity": 3.363}, "standard_errors_of_sampling": {"electron_barrier_ev": null, "hole_barrier_ev": null, "insulator_gap_ev": 0.105, "density_g_cm3": 0.027, "optical_permittivity": 0.017}, "tests_of_the_structures": {"stacks": {"calculated": 10, "passed": 5, "partly_crystallised": 5}, "cells_of_the_glass": {"calculated": 6, "passed": 5, "partly_crystallised": 1}}, "definitions": "The barrier for holes is the channel's valence edge less the insulator's, and that for electrons is the insulator's conduction edge less the channel's. By our own rule, the glass's valence edge passes over one filled level for every 20 anions, which in oxides usually puts it 0.2 to 0.7 eV under the highest, and with nitrogen can put it further. Its conduction edge passes over up to as many empty levels that are spread over fewer than ten atoms.", "notes_on_the_results": {"why_null": "Values of percent_of_stacks_with_a_gap, electron_barrier_ev and hole_barrier_ev that aren't known to be sound are left out."}, "run_times": ["r²SCAN and HSE06 on the channel's crystal in our DFT code (4 atoms): 11 s on 16 vCPUs (Intel Xeon).", "melt and quench of the insulator on the channel with PET-MAD, 10 runs (287 atoms): 620 to 2,067 s each on 16 vCPUs (AMD EPYC, Intel Xeon).", "r²SCAN relaxation of the stack in our DFT code, 10 runs (377 atoms): 573 to 1,447 s each on 16 vCPUs (AMD EPYC, Intel Xeon).", "melt, quench and vibrations of the glass with PET-MAD, on its energy's gradient, 6 runs (110 atoms): 2,946 to 3,278 s each on 4 vCPUs (AMD EPYC).", "r²SCAN relaxation of the glass in our DFT code, 6 runs (110 atoms): 135 to 673 s each on 16 vCPUs (AMD EPYC, Intel Xeon).", "levels of the glass in our DFT code, once with HSE06 and twice with dielectric-dependent PBE0, 6 runs (110 atoms): 306 to 727 s each on 16 vCPUs (AMD EPYC, Intel Xeon)."]}